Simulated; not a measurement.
{"property": "XPS core-level shifts at a defect", "host": "hexagonal La₂O₃", "formula": "La2O3", "space_group": "P-3m1", "defect": "Sr on a site of La next to a vacancy of O", "symbol": "Sr_La–v_O(-1)", "charge": -1, "series": ["Core-level shifts of Sr in hexagonal La₂O₃", "Core-level shifts of the host's atoms around a guest on a site of La next to a vacancy of O in hexagonal La₂O₃"], "method": "Every value is calculated by DFT, and not measured, in the plane-wave PAW program VASP 6.6.1. The cell has 120 sites, on a lattice from r²SCAN in our DFT code, with one mean-value k-point, a cutoff of 410 eV and the PAW files La, O and Sr_sv. The start is the lowest state of this charge in an earlier search of many sites, shapes and spins, in r²SCAN and HSE06. Its relaxation is in the meta-GGA r²SCAN, as a closed shell. That state's bonds, charges and core levels are used to choose at most three atoms, within 5.5 Å of the defect. On that structure, r²SCAN, the screened hybrid HSE06 and the GGA PBEsol give each one's binding energy as the difference of two total energies (ΔSCF), without and with a whole core hole. Its electron leaves the cell, the valence electrons relax, and the atoms and the other core electrons are held. The hole has no spin, and there is no spin–orbit coupling. Such an energy holds a constant of the PAW file, so only its shift is given, from a reference in the same supercell. Our own code aligns each cell with the perfect one by its far atoms' core levels, and takes out the potential of a charged defect's images, as Kumagai and Oba's point charges (Phys. Rev. B 89, 195205) in the crystal's calculated static permittivity. Bader charges are from critic2, with the smooth valence density summed in the whole density's basins, so they can differ from all-electron ones. The warm-ups start from neutral atoms' density, which in a charged cell draws a harmless warning from VASP's mixer (BRMIX).", "definitions": "A positive shift is to a higher binding energy. It's that between two peaks of one sample, with one Fermi level, in the limit of few defects. A defect that moves the Fermi level also moves all the peaks together, which isn't counted. A charged defect's own potential is counted, with no screening by free carriers or by a nearby defect of the other sign. The initial-state part is from the Kohn–Sham core level in the ground state, and the screening part is the rest, which is negative where the electrons screen the hole better than at the reference. The final state is the one that an SCF with a closed shell reached, and there are no satellites, widths or intensities. Few atoms lie beside a dilute defect, so a shift doesn't show that its peak could be seen. A small v is a vacancy.", "lab_check": "This method missed its lab check, whose mark was a mean miss of 25%. On 36 shifts of a host's atom with one or two known bonds changed, r²SCAN's mean miss was 0.63 eV, or 56% of the measured shifts' mean size (59% in HSE06 and 52% in PBEsol). Of the 34 that were measured at 0.3 eV or more, it gave 33 the right sign and 1 almost no shift, but it gave the smaller shift of Si–H in silicon the wrong sign. All are lines of O, C, Si, Ge or As, so no metal's line was checked, and none was measured at a lone defect in a bulk crystal. They are of the same bond at a surface, at an interface or in a film, where its strain, screening and charge differ. Our shift was too large in 13 of the 14 where our defect was charged (mostly O–H), and too small in 15 of the 22 where it was neutral. On 6 shifts between two forms of a guest, mostly in heavily doped or implanted samples, r²SCAN's mean miss was 2.55 eV (89%), with every sign right. Most of that miss is from two shifts in SiO₂ between forms of opposite charge, which it made about 2.5 times too large.", "known_error": "In our tests in r²SCAN, a cell about twice as large moved 35 shifts at 16 charged defects by a mean 0.02 eV (1.5% of their mean size) and at most 0.08, and 12 shifts at 6 neutral ones by a mean 0.04 eV (6%) and at most 0.15, at a deep defect in silicon. A cutoff of 600 eV with harder PAW files for the light elements moved 20 shifts by a mean 0.01 eV (0.7%). Like atoms' core levels in the perfect cells differ by up to 0.04 eV, and mostly by under 0.01, so a shift of under 0.1 eV means little. Searching 61 defects again, with three times the random moves, found a lower state at 7 of their 183 stable charges (4%).", "notes": ["In r²SCAN 0.48 electrons lie in Bader basins with no nucleus, in the vacancy or in bonds, and no atom's charge counts them."], "lines": [{"line": "Sr 3d", "atom": "Sr1", "which": "the defect's own Sr", "neighbours_in_r²SCAN": "6 O at 2.42 to 2.88 Å", "Bader_charge_in_r²SCAN_e": 1.51, "against": "the line of Sr_La(-1) in the same crystal", "shift_eV": {"r²SCAN": -0.38, "HSE06": -0.41, "PBEsol": -0.35}, "agreement_between_methods": "The three methods agree on the sign. They span 0.06 eV, or 16% of their mean size.", "parts_in_r²SCAN_eV": {"initial_state": -0.09, "screening": -0.29}, "alignment_and_images_included_in_r²SCAN_eV": -0.03, "reference_sites_in_r²SCAN": [{"neighbours": "7 O at 2.44 to 2.85 Å", "Bader_charge_e": 1.57}]}, {"line": "O 1s", "atom": "O4", "which": "the O whose bonds the defect changes most, or one of several such, which is on or near a site of its own, 2.4 Å from the nearest part of the defect", "neighbours_in_r²SCAN": "3 La at 2.33 to 2.40 Å and 1 Sr at 2.45 Å", "Bader_charge_in_r²SCAN_e": -1.39, "against": "the line of O on the same kind of site in the perfect crystal", "shift_eV": {"r²SCAN": -0.33, "HSE06": -0.37, "PBEsol": -0.31}, "shift_from_the_mean_line_of_all_its_sites_eV": {"r²SCAN": -0.2, "HSE06": -0.24, "PBEsol": -0.19}, "agreement_between_methods": "The three methods agree on the sign. They span 0.06 eV, or 18% of their mean size.", "parts_in_r²SCAN_eV": {"initial_state": -0.29, "screening": -0.04}, "alignment_and_images_included_in_r²SCAN_eV": -0.23, "reference_sites_in_r²SCAN": [{"share": 0.33, "neighbours": "6 La at 2.73 Å", "Bader_charge_e": -1.44, "shift_from_the_mean_eV": -0.26}, {"is_this_atom's": true, "share": 0.67, "neighbours": "4 La at 2.37 to 2.45 Å", "Bader_charge_e": -1.36, "shift_from_the_mean_eV": 0.13}]}], "structure_in_r²SCAN": {"shape": "One Sr lies on a 7-fold site of La, with 6 O at 2.42 to 2.88 Å. A 6-fold site of O is empty, 2.77 Å from the Sr. The empty site of O is of kind 1 of 2, which has 6 La at 2.73 Å in the perfect crystal.", "largest_force_eV_per_Å": 0.02, "nearest_and_most_shifted_atoms": {"columns": "atom, x, y and z (Å from the defect's middle), Bader charge (e), and initial-state shift (eV; La 3d, O 1s and Sr 3d) from its own site in the perfect crystal, or for one of the defect's own atoms from its reference", "rows": ["Sr1 0.000 -1.145 -0.777 +1.51 -0.09", "O2 0.001 -3.477 -1.425 -1.38 -0.27", "O3 -2.029 0.056 -1.438 -1.39 -0.29", "O4 2.030 0.055 -1.438 -1.39 -0.29", "O5 0.001 -1.128 -3.343 -1.38 -0.27", "La6 -2.005 2.292 -0.787 +1.91 -0.27", "La7 2.006 2.292 -0.787 +1.91 -0.27", "La8 -2.019 -0.019 2.314 +1.92 -0.21", "La9 2.022 -0.018 2.315 +1.92 -0.21", "La10 0.001 3.473 2.333 +1.92 -0.23", "O11 2.067 -2.315 0.846 -1.45 -0.18", "O12 -2.067 -2.316 0.846 -1.45 -0.19", "O13 0.001 -1.096 2.937 -1.38 -0.08", "O14 -1.952 2.280 2.954 -1.38 -0.09", "O15 1.953 2.280 2.955 -1.38 -0.09", "O16 0.001 3.407 -1.415 -1.38 -0.11"]}, "references": {"Sr_La(-1)": "One Sr lies on a 7-fold site of La, with 7 O at 2.44 to 2.85 Å."}, "primitive_cell_Å": ["3.9352 0.0000 0.0000", "-1.9676 3.4080 0.0000", "0.0000 0.0000 6.1270"], "supercell_matrix": [[2, 4, 0], [2, -2, 0], [-1, -2, -2]], "nearest_image_Å": 13.6}, "run_times": ["r²SCAN relaxation in VASP, with core levels and a triplet's single point, 2 runs (119 to 120 atoms): 2,167 to 5,527 s each on 16 vCPUs (AMD EPYC).", "r²SCAN relaxation of the perfect cell in VASP, with core levels (120 atoms): 1,021 s on 16 vCPUs (AMD EPYC).", "r²SCAN single point in VASP, and its Bader charges in critic2, 3 runs (119 to 120 atoms): 481 to 1,167 s each on 16 vCPUs (AMD EPYC, Intel Xeon).", "r²SCAN single points without a core hole and with each, in VASP, from a semilocal warm-up, 3 runs (119 to 120 atoms): 1,337 to 2,306 s each on 16 vCPUs (AMD EPYC).", "HSE06 single point without a core hole, in VASP, from a semilocal warm-up, 3 runs (119 to 120 atoms): 1,109 to 1,800 s each on 16 vCPUs (AMD EPYC, Intel Xeon).", "HSE06 single point with a core hole, in VASP, from a semilocal warm-up, 5 runs (119 to 120 atoms): 1,027 to 2,911 s each on 16 vCPUs (AMD EPYC, Intel Xeon).", "PBEsol single points without a core hole and with each, in VASP, from a semilocal warm-up, 3 runs (119 to 120 atoms): 449 to 1,007 s each on 16 vCPUs (AMD EPYC, Intel Xeon).", "PBEsol single point without a core hole, in VASP, from a semilocal warm-up (120 atoms): 292 s on 16 vCPUs (AMD EPYC)."]}